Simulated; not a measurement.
{"formula": "Zn4Ga4Sn", "space_group": "C2/m", "property": "optical response and colour of a metal", "method": {"name": "r²SCAN", "program": "dft", "known_error": "In our tests on 21 metals, its reflectance near 633 nm missed the measured one by 4 percentage points in the median, but by 19 to 28 in copper, TiN and AuAl₂, and in an earlier test by 38 in VN."}, "notes": ["The spectrum is that of independent particles, without local fields or spin–orbit coupling. The free electrons' damping isn't calculated, but taken as 0.1 eV. The transitions between bands are smeared by 0.1 eV, and their lifetimes, which would smooth peaks and dips, are left out.", "A reflectance is a flat surface's at normal incidence, and the colour is that of its mirror reflection in daylight. They and ε are means over polarisations. The film is free-standing and has that mean ε, and the sunlight is AM1.5G. The sphere is far smaller than the wavelength, and a value for a range is a mean over photon energy.", "The lowest plasmon is taken as the first energy at which ε₁ rises through zero with an ε₂ under 2, or under 5 if that zero is sharp. The strongest peak of energy loss can lie far higher. Over 8 eV ε₁ often grazes zero, so the plasmon can be many eV wide, and another zero could have counted. Its energy hasn't been tested against measurement.", "The remaining notes are on the crystal's structure and ground state.", "r²SCAN puts grey tin, the reference for Sn, about 0.1 eV per atom too far below white tin, the metal (against the real difference in Mehl et al., arXiv:2010.07168). So a metal's formation energy can be about 0.1 eV too high for each Sn atom, as our fit to measured intermetallics also finds, with a wide scatter. That changes its energy above the hull only where elemental Sn is a competing phase."], "caution": "The crystal's structure or ground state is in some doubt; see the notes after the results.", "values": {"unscreened_plasma_energy_of_free_electrons_eV": 8.43, "least_unscreened_plasma_energy_over_polarisations_eV": 7.16, "polarisation_of_plasmon_and_onset": "in the direction in which the crystal conducts best", "lowest_plasmon_eV": 13.4, "interband_onset_eV": null, "reflectance_percent": {"450 nm": 84, "550 nm": 83, "633 nm": 83, "650 nm": 83}, "permittivity_at_633_nm": {"ε1": -36, "ε2": 28}, "interband_ε2": {"0.5 eV": 156, "0.75 eV": 82, "1 eV": 57, "1.25 eV": 49, "1.5 eV": 43, "2 eV": 27, "3 eV": 10, "5 eV": 2.1}, "plasmonic_quality_−ε1/ε2_at_633_nm": 1.3, "colour_CIELAB": {"L*": 93, "a*": 0, "b*": -1, "C*": 1}, "sunlight_absorbed_by_an_opaque_piece_percent": 15, "daylight_through_a_10_nm_film_percent": 11, "width_of_hyperbolic_range_eV": 0.0, "absorption_of_a_small_sphere_in_water_um2_per_um3": {"400 to 700 nm": 5.0, "700 to 1350 nm": 1.5}, "mean_interband_ε2_from_800_to_2500_nm": 68}, "structure": {"cell": {"a": 8.013, "b": 9.81, "c": 4.207, "beta": 105.58}, "sites": [["Zn", "4g", 0, 0.3693, 0], ["Zn", "4i", 0.3346, 0, 0.4287], ["Ga", "8j", 0.1664, 0.1991, 0.6954], ["Sn", "2a", 0, 0, 0]], "relaxed_in": "r²SCAN", "starting_structure": "a calculated one from the Alexandria database"}, "ground_state": {"method": "r²SCAN", "program": "dft", "energy_above_hull_meV_per_atom": 100, "magnetic_order": "none"}, "notes_on_the_results": {"notes": ["The free electrons' plasma energy is 8.43 eV (9.5 nearly perpendicular to the ab plane, 8.5 along b and 7.2 at 10° from a). The plasmon is given for light polarised in the direction in which the crystal conducts best. With the transitions between bands, the lowest plasmon lies at 13.40 eV, where that polarisation's ε₁ rises through zero and ε₂, with the free electrons' part, is 0.35.", "For light polarised in the direction in which the crystal conducts best, the ε₂ of the transitions between bands is already over 1 at 0.3 eV, the lowest energy that is looked at, so no onset is given. A clear window, in which it stays under 1 just above the plasmon, is looked for only where the plasmon lies under 5 eV.", "At 633 nm, by axis, ε is −46 + 22i at 29° from c, −39 + 26i along b and −24 + 37i at 13° from a. Depending on the polarisation, the reflectance runs from 75 to 89%, a contrast of 13 points by the unrounded values.", "The absorption of a small sphere of it in water has no strong, clear peak between 0.5 and 5 eV, but rises to 51 μm² per μm³ by 5 eV. The sphere's plasmon needs ε₁ near −3.5 and a small ε₂.", "The remaining notes are on the crystal's structure and ground state.", "The crystal's relaxation moved far from the starting structure."]}, "run_times": {"this_property": ["r²SCAN single point with independent-particle optics (9 atoms, 432 k-points, 216-point k-mesh for the optics, 108 bands, k·p interpolation between the k-points): 50 s on 16 vCPUs (AMD EPYC)."]}}